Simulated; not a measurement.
{"formula": "BaBi2Nb2O9", "space_group": "I4/mmm", "property": "spin–orbit splittings at the band edges", "method": {"name": "r²SCAN with spin–orbit coupling", "program": "dft", "known_error": "In our tests on 11 semiconductors with no atom heavier than tellurium, r²SCAN's split-off energies were typically 5% under the measured ones (in Carrier and Wei, arXiv:cond-mat/0403409), while its gaps are usually too narrow, and its spin splittings have had only one test against measurement (Sakano et al., arXiv:1205.3005)."}, "notes": ["The bands, and so the gap, were made self-consistent with spin–orbit coupling, with no atom moved.", "The crystal has an inversion, which with time reversal keeps every level twofold, so no band's spins are split.", "Coordinates of k are in the reciprocal axes of the conventional cell.", "The remaining notes are on the crystal's structure and ground state.", "The gap in r²SCAN is typically 20 to 30% too narrow, by our tests."], "caution": "The crystal's structure or ground state is in some doubt; see the notes after the results.", "values": {"r²SCAN_gap_without_the_coupling_eV": 1.9, "r²SCAN_gap_with_the_coupling_eV": 1.89, "valence_top_at": "zone-boundary point k = (0.5, 0.5, 0)", "conduction_bottom_at": "zone-boundary point k = (0, 0, 1)", "valence_spin_splitting_meV": 0, "valence_spin_splitting_coefficient_α_eV_Å": 0, "conduction_spin_splitting_meV": 0, "conduction_spin_splitting_coefficient_α_eV_Å": 0}, "measured": ["Measured: band gap 3.2 eV (powder, UV-visible absorption).", "Measured: band gap 3.3 eV (tetragonal)."], "structure": {"cell": {"a": 3.943, "c": 24.663}, "sites": [["Ba", "2a", 0, 0, 0], ["Bi", "4e", 0, 0, 0.2012], ["Nb", "4e", 0, 0, 0.4105], ["O", "2b", 0, 0, 0.5], ["O", "4d", 0, 0.5, 0.25], ["O", "4e", 0, 0, 0.3351], ["O", "8g", 0, 0.5, 0.0822]], "relaxed_in": "r²SCAN", "starting_structure": "a calculated one from the Open Quantum Materials Database"}, "ground_state": {"method": "r²SCAN", "program": "dft", "energy_above_hull_meV_per_atom": 21, "magnetic_order": "none"}, "notes_on_the_results": {"notes": ["Without the coupling, neither edge is a threefold level that lies clear of the other bands, so no split-off energy is given.", "The remaining notes are on the crystal's structure and ground state.", "The crystal lies 21 meV per atom above another structure of this formula, one from the Materials Project in space group Cmc2_1."]}, "run_times": {"this_property": ["r²SCAN+SOC single point with band energies (14 atoms, 49 k-points, with a search for the band edges): 66 s on 16 vCPUs (AMD EPYC)."]}}